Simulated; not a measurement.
{"fragment": "Al(CH3)2F", "formula": "AlC2H6F", "face": "NiAl(100)", "about": "Part of a network of reactions for the thermal atomic layer deposition of NiAl on itself. The slab was cut from the crystal at rev-vdW-DF2's lattice (a = 2.881 Å), and is 8.6 Å thick, with its lowest 57% of atoms held and Al outermost. In rev-vdW-DF2 its surface energy is 26% above that of the lowest face that was tried, (110), at chemical potentials midway between those of the film's equilibria with its two neighbouring solids. In rev-vdW-DF2's tests of this slab with Cl, CO and an adatom, a finer k-mesh than the energies' moved an energy of adsorption by up to 0.02 eV (1.4%), a wider cell (where the site was the same) by 0.007 eV (0.4%), and more held layers by 0.03 eV (1.9%), where the percentages are of those energies' mean size.", "method": "Plane-wave PAW DFT. rev-vdW-DF2 made the structures and vibrations, from starts that learned potentials proposed, and r²SCAN+rVV10, optB88-vdW and RPBE are single points on those structures. optB88-vdW is close kin to rev-vdW-DF2, so their agreement shows little, and RPBE has no dispersion, so it binds large fragments too weakly. A star marks what is adsorbed. Each fragment is alone in its cell on a clean face, where a film that grows is crowded and rough. Energies are electronic, with no zero-point energy unless they say so. The slab is Al48Ni36, with its lowest 48 atoms held, in a cell of 1.00 nm² by 27.5 Å, with a dipole correction. Its k-mesh is 2×2 shifted for structures and 3×3 shifted for energies, which are extrapolated from a Gaussian smearing of 0.2 eV. Each energy had a search for lower electronic states. rev-vdW-DF2's also tested for a magnet, and the other methods have spin only where it found one. Free molecules and solids were relaxed in rev-vdW-DF2 too, in cells and meshes of their own, and each method has one cutoff for them and the slab. Atoms count as bonded within 1.22 times the sum of their covalent radii plus 0.1 Å, and hollows of different stacking aren't told apart. Wavenumbers are with the slab held still, so by the reduced mass the stretch of a bond to one of its atoms is too low, by up to about half where that atom is much the lighter.", "search": "The learned potential PET-MAD relaxed 112 starts, which were made by docking it at random sites. It then tried 64 changes to the lowest. Another learned potential relaxed 144 more starts. DFT relaxed 5 of the proposed structures. Its state came from none of those searches' starts, but from a second search or a saddle's descent.", "known_errors": ["Against 9 binding energies of H, O and small molecules on Ru, Rh and Ir, derived from measurements, the mean absolute error was 0.33 eV (29% of the mean size) in rev-vdW-DF2, 0.49 (43%) in r²SCAN+rVV10, 0.33 (29%) in optB88-vdW and 0.29 (25%) in RPBE. In rev-vdW-DF2, all of them were too strong. RPBE's error is mostly that of NH₃ and two alkanes, which it binds too weakly or not at all. In rev-vdW-DF2, 7 differences between them of over 0.2 eV (0.61 on average) were 25% off, and 100% had the right sign. So rev-vdW-DF2 missed our pass mark (0.2 eV and 25%, with differences under 50% off and 85% right in sign). Trends between faces are barely tested. No measured case had a halogen, a precursor or a large ligand, or was on Mo or a compound.", "In all 26 whole reactions that were checked against tabulated enthalpies (of metal halides, carbonyls and RuO₄), all four methods put the way from the gaseous precursor to the film too far uphill, by a mean 1.6 to 1.9 eV a molecule (47% to 57% of the mean size). Their spread doesn't show this error, and how it's shared among the steps is unknown.", "A random 75 early fragments were searched again, about three times as hard and from another seed. In rev-vdW-DF2 that found a state over 0.1 eV lower (3% of a mean formation energy) in 6 of them, by at most 0.8 eV. The larger ones among them had had about 50 to 65 starts on PET-MAD, where later ones have 112."], "first_starts_that_became_something_else_on_PET-MAD": {"Al(CH3)F* + CH3*": 41, "Al(CH3)2* + F*": 1}, "adsorption_energy_eV": {"reaction": "Al(CH3)2F(g) → Al(CH3)2F*", "rev-vdW-DF2": -1.97, "r²SCAN+rVV10": -2.27, "optB88-vdW": -2.0, "RPBE": -1.17, "range": "1.10 eV, 59% of their mean size (0.30 eV without RPBE)", "signs": "agree"}, "formation_energy_eV": {"reaction": "Al(solid) + 2 CH4(g) + HF(g) → Al(CH3)2F* + 1.5 H2(g)", "rev-vdW-DF2": -2.07, "r²SCAN+rVV10": -2.26, "optB88-vdW": -2.33, "RPBE": -1.13, "range": "1.20 eV, 62% of their mean size (0.26 eV without RPBE)", "signs": "agree"}, "desorption": {"about": "Whole, by detailed balance with an ideal gas, assuming that every collision sticks with no barrier, on 15 sites a nm². It may react sooner. The adsorbate's atoms vibrate harmonically on a rigid slab, with imaginary modes and those under 50 cm⁻¹ raised to that, which understates the entropy of what is loosely bound.", "°C": [200, 300, 400], "rev-vdW-DF2_zero_point_change_on_adsorbing_eV": 0.01, "free_energy_of_adsorption_at_10_Pa_eV": {"rev-vdW-DF2": [-0.61, -0.33, -0.06], "r²SCAN+rVV10": [-0.91, -0.64, -0.36], "optB88-vdW": [-0.63, -0.36, -0.09], "RPBE": [0.19, 0.47, 0.74]}, "log10_rate_constant_per_s": {"rev-vdW-DF2": [-2.5, 1.0, 3.4], "r²SCAN+rVV10": [-5.7, -1.7, 1.2], "optB88-vdW": [-2.8, 0.8, 3.2], "RPBE": [6.0, 8.0, 9.4], "range": [11.7, 9.7, 8.2], "range_without_RPBE": [3.2, 2.7, 2.2]}}, "in_rev-vdW-DF2": {"bonded": "Al to 4 Al; C to 1 Al; F to 1 Al", "bonds_to_the_slab_Å": {"Al1–Al(s)": [2.68, 2.88, 2.96, 3.12], "C6–Al(s)": [2.14], "F10–Al(s)": [1.83]}, "own_bonds_Å": {"Al1–C2": 1.96, "Al1–C6": 2.23, "Al1–F10": 1.9}, "bader_charge_e": -1.04, "bader_charges_e": {"Al1": 1.47, "C2": -0.7, "C6": -0.91, "F10": -0.97}, "work_function_eV": {"clean": 4.22, "with_it": 4.13}, "largest_move_of_a_slab_atom_Å": 0.13, "wavenumbers_cm-1": "68 77 90 117 121 131 155 189 211 272 370 377 398 499 624 641 657 666 1176 1200 1380 1383 1394 1407 2878 2930 2934 2991 3007 3008", "poses_and_their_eV_above_it_on_the_structures_mesh": [["Al to 4 Al; C to 1 Al; F to 1 Al", 0.0], ["Al to 1 Al; F to 1 Al", 0.15], ["Al to 4 Al and 1 Ni; C to 1 Al (×2); F to 1 Al", 0.46]], "structure_Å": "Al1 0.00 0.00 2.10; C2 -0.10 -0.55 3.98; H3 0.09 -1.63 4.07; H4 -1.10 -0.36 4.39; H5 0.64 -0.02 4.60; C6 -0.25 2.21 2.24; H7 0.59 2.10 2.94; H8 -1.21 2.06 2.78; H9 -0.24 3.30 2.04; F10 1.85 0.28 1.79; Al(s) -1.71 -0.40 0.07; Al(s) 0.59 -1.98 -0.03; Al(s) -0.20 2.08 0.11; Al(s) 2.28 0.45 0.02"}, "doubts": ["Some of these results are doubtful; see the notes after them."], "notes_on_the_results": {"doubts": ["In DFT 2 of its 5 starts didn't stay whole, and the lowest of those became Al(CH3)F* + CH3*, so this minimum may be a high and short-lived one, whose energy is no guide to how strongly the face binds it."]}, "run_times": ["a search for a fragment's poses with the learned potential PET-MAD (94 atoms): 796 s on 16 vCPUs (AMD EPYC).", "relaxations with a learned potential, and not DFT (94 atoms): 26 s on one shared H100.", "rev-vdW-DF2 relaxation of a slab, 6 runs (84 to 94 atoms): 53 to 272 s each on 16 vCPUs (AMD EPYC, Intel Xeon).", "rev-vdW-DF2 single point on a slab, with a search for lower electronic states, 3 runs (84 to 94 atoms): 37 to 256 s each on 16 vCPUs (AMD EPYC, Intel Xeon).", "r²SCAN+rVV10 single point on a slab, with a search for lower electronic states, 2 runs (84 to 94 atoms): 130 to 223 s each on 16 vCPUs (AMD EPYC, Intel Xeon).", "optB88-vdW single point on a slab, with a search for lower electronic states, 2 runs (84 to 94 atoms): 73 to 159 s each on 16 vCPUs (Intel Xeon).", "RPBE single point on a slab, with a search for lower electronic states, 2 runs (84 to 94 atoms): 36 to 44 s each on 16 vCPUs (AMD EPYC, Intel Xeon).", "rev-vdW-DF2 force constants of an adsorbate by finite differences in the DFT code, 2 runs (94 atoms): 438 to 793 s each on 16 vCPUs (AMD EPYC, Intel Xeon)."]}